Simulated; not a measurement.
{"formula": "In2RhS4", "space_group": "Imma", "property": "Bader charges", "method": {"name": "r²SCAN, with Bader's analysis of the density", "program": "our DFT code", "known_error": "In our tests on over 100 crystals, our DFT code's and VASP's mean charges of an element differed by 0.01 e in the median, and by about 0.3 e at most, in perchlorates, where our DFT code's match a calculation with all the electrons."}, "notes": ["Sites are numbered by element in the order of the structure's list, and are given only where an element's atoms differ by 0.05 e or more.", "A Bader charge is not an oxidation state: in a salt it's usually smaller, and in an alloy it also counts how the atoms share the space.", "Our own script averages the atoms' charges, and gives any maximum of the density on a bond between two like atoms of a non-metal or metalloid to those atoms.", "Electrons between the atoms, as in an electride, count as an atom's unless the density has a maximum there."], "values": {"mean_charges_e": {"In": 1.28, "Rh": 0.58, "S": -0.78}, "charges_of_unlike_sites_e": {"In1": 1.41, "In2": 1.14, "S1": -0.7, "S2": -0.86}, "mean_basin_volumes_Å3": {"In": 18.7, "Rh": 14.8, "S": 24.2}}, "structure": {"cell": {"a": 7.461, "b": 7.73, "c": 10.341}, "sites": [["In", "4a", 0, 0, 0], ["In", "4e", 0, 0.25, 0.638], ["Rh", "4c", 0.25, 0.25, 0.25], ["S", "8h", 0, 0.0483, 0.2485], ["S", "8i", 0.2376, 0.25, 0.0184]], "relaxed_in": "r²SCAN", "starting_structure": "a calculated one from the Alexandria database"}, "ground_state": {"method": "r²SCAN", "program": "our DFT code", "energy_above_hull_meV_per_atom": 45, "magnetic_order": "none"}, "run_times": {"this_property": ["Our DFT code, r²SCAN single point with Bader charges (14 atoms, 300 k-points): 14 s on 16 vCPUs (AMD EPYC)."]}}